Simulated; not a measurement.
{"formula": "RbMgFe2Cl8", "space_group": "C2/m", "property": "magnetic ground state among collinear orders", "method": {"name": "r²SCAN+U+rVV10 (U = 2.5 eV on Fe)", "program": "dft", "known_error": "On oxides and halides with a U in our tests, it told rightly whether a magnet has a net moment or is an antiferromagnet in 158 of 184, missed measured ordered moments by 0.3 μB on average, and gave an order to 10 of 11 that really have none. Its competing phases and elements may have used any of our builds. Put on one zero, their energies agreed within 0.13 meV per atom in nine of ten, but about one magnetic run in fifty ended in another state."}, "notes": ["The moments are spins alone, and a site's is that within a sphere whose radius is about 0.4 of its atom's shortest bond.", "A label such as Cl1 counts that element's sites, in the structure's order."], "caution": "Some of these results are doubtful; see the notes after them.", "structure": {"cell": {"a": 10.198, "b": 7.052, "c": 9.12, "beta": 100.13}, "sites": [["Rb", "2a", 0, 0, 0], ["Mg", "2c", 0, 0, 0.5], ["Fe", "4i", 0.3942, 0, 0.7112], ["Cl", "4i", 0.2415, 0, 0.4984], ["Cl", "4i", 0.319, 0, 0.9251], ["Cl", "8j", 0.0329, 0.2466, 0.7024]], "relaxed_in": "r²SCAN+U+rVV10 (U = 2.5 eV on Fe)", "starting_structure": "a calculated one from the Alexandria database"}, "values": {"magnetic_order": "ferromagnetic", "kind_of_order_is_decided_in_this_method": false, "net_moment_μB_per_formula_unit": 9.0, "magnetisation_T": 0.32, "site_moments_μB": {"Fe": 3.71, "Cl1": 0.09, "Cl2": 0.11, "Cl3": 0.08}, "spin_polarisation_at_fermi_level_percent": -100, "whole_band_gap_of_the_insulating_spin_eV": 5.32, "list_of_orders": [{"order": "parallel spins", "energy_meV_per_magnetic_atom": 0}, {"order": "spins opposed in none of the Fe–Fe pairs at 4.74 Å, all at 5.33 Å and none at 5.65 Å", "energy_meV_per_magnetic_atom": 1.8}, {"order": "spins opposed in none of the Fe–Fe pairs at 4.74 Å, none at 5.33 Å and half at 5.65 Å", "energy_meV_per_magnetic_atom": 4.5}, {"order": "spins opposed in none of the Fe–Fe pairs at 4.74 Å, all at 5.33 Å and half at 5.65 Å", "energy_meV_per_magnetic_atom": 5.8}, {"order": "spins opposed in all of the Fe–Fe pairs at 4.74 Å, none at 5.33 Å and all at 5.65 Å", "energy_meV_per_magnetic_atom": 6.8}]}, "ground_state": {"method": "r²SCAN+U+rVV10", "program": "dft", "energy_above_hull_meV_per_atom": 85}, "notes_on_the_results": {"notes": ["By their coarse meshes of k-points, the list's energies can be several meV off.", "The polarisation is averaged over about 0.1 eV, and is negative since it favours the minority spin.", "The magnetic order is undecided, since the lowest states are too close to rank with confidence. One of them has opposed spins and no net moment, and the values are for another.", "This is the lowest state found from 19 collinear starts. The list's distances and energies, per Fe, are from rougher runs with fewer k-points, on the structure relaxed from parallel spins. With the full k-points, and relaxed only where that promised a gain, the best other state lies 1.8 meV per Fe higher. The list leaves out further states, from +7.1 up.", "The electrons with a U may settle in several states, and this is the lowest that a search found in this cell.", "The ground state's Fermi level lies about 0.1 eV above a gap of about 1.2 eV, with 1 electron between them for every 12 atoms, and about 0.1 eV below a gap of about 1.5 eV, with 1 hole between them for every 12 atoms. It is a half-metal, with its gap in the majority spin.", "The crystal comes out as a metal with its U, which suits insulators: a U favours moments, and an order of charges or orbitals that would open a gap can be missed."]}}